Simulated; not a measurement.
{"formula": "PuZnPO", "space_group": "R-3m", "property": "altermagnetism and spin splitting", "method": {"name": "r²SCAN", "program": "dft", "known_error": "Its classing of a given order agreed with a second analysis for all 137 antiferromagnets in our tests, so it is as sure as the calculated order and structure."}, "notes": ["These values belong to the calculated collinear order, which may well not be the real one, and another order would have others.", "The values leave out spin–orbit coupling.", "The remaining notes are on the crystal's structure and ground state.", "A partly filled 5f shell has several states in r²SCAN, and a calculation can end in one that is up to 0.1 eV per atom above the lowest, with another gap and another ranking of the magnetic orders.", "The moments on plutonium are the spins alone, without the orbital moment, which opposes the spin and is usually as large or larger. The real moments on plutonium, and their order, may be quite different, or they may vanish. With five 5f electrons plutonium's real moment is about 1 μB at most, and with six it is zero, so a larger spin here doesn't mean a larger real moment.", "r²SCAN puts the filled 5f levels of plutonium too high and the empty ones too low, so the real gap may be much wider than r²SCAN's.", "The ground state's two gaps alone don't show whether spin–orbit coupling has inverted the bands.", "r²SCAN can choose the wrong magnetic order, or give one to a crystal that really has none."], "caution": "The crystal's structure or ground state is in some doubt; see the notes after the results.", "values": {"is_altermagnet": false, "largest_spin_moment_within_a_sphere_μB": 4.32}, "structure": {"cell": {"a": 3.947, "c": 30.783}, "sites": [["Pu", "6c", 0, 0, 0.1183], ["Zn", "6c", 0, 0, 0.3036], ["P", "6c", 0, 0, 0.3861], ["O", "6c", 0, 0, 0.1941]], "relaxed_in": "r²SCAN", "starting_structure": "a calculated one, made by putting other elements into a structure from the Materials Project or the Crystallography Open Database and relaxing it with the learned potential PET-OMat"}, "ground_state": {"method": "r²SCAN", "program": "dft", "energy_above_hull_meV_per_atom": 0, "magnetic_order": "antiferromagnetic"}, "notes_on_the_results": {"notes": ["In the calculated order, spins are opposed in 1/3 of the Pu–Pu pairs at 3.75 Å and in 2/3 at 3.95 Å. The real crystal's pattern can be another.", "It isn't an altermagnet, since a translation takes one spin's atoms to the other's, which makes the two spins' bands the same at every k-point. None of the orders that were searched is one.", "The remaining notes are on the crystal's structure and ground state.", "In its magnetic order, a distortion strains the crystal by up to 0.6% and shifts atoms by up to 0.02 Å, which is averaged out in the structure that is given."]}}